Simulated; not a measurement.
{"formula": "InRhCl6", "space_group": "C2", "property": "spin–orbit splittings at the band edges", "method": {"name": "r²SCAN with spin–orbit coupling", "program": "dft", "known_error": "In our tests on 11 semiconductors with no atom heavier than tellurium, r²SCAN's split-off energies were typically 5% under the measured ones (in Carrier and Wei, arXiv:cond-mat/0403409), while its gaps are usually too narrow, and its spin splittings have had only one test against measurement (Sakano et al., arXiv:1205.3005)."}, "notes": ["The bands, and so the gap, were made self-consistent with spin–orbit coupling, with no atom moved.", "Coordinates of k are in the reciprocal axes of the conventional cell.", "The remaining notes are on the crystal's structure and ground state.", "In our tests on compounds of Rh, Ir, Pd, Pt or Au with oxygen or a halogen, the gap in r²SCAN+rVV10 was typically 30 to 50% narrower than HSE06's, which may itself be too wide."], "values": {"r²SCAN_gap_without_the_coupling_eV": 2.12, "r²SCAN_gap_with_the_coupling_eV": 2.11, "valence_top_at": "near k = (0.5, 0, −0.54)", "conduction_bottom_at": "near k = (0.01, 0.96, −0.5)", "valence_spin_splitting_meV": 5, "conduction_spin_splitting_meV": 1, "conduction_spin_splitting_coefficient_α_eV_Å": "under 0.05"}, "structure": {"cell": {"a": 6.221, "b": 10.74, "c": 6.108, "beta": 109.3}, "sites": [["In", "2a", 0, 0, 0], ["Rh", "2a", 0, 0.3333, 0], ["Cl", "4c", 0.2245, 0.178, 0.239], ["Cl", "4c", 0.232, 0.3358, 0.7659], ["Cl", "4c", 0.2342, 0.4859, 0.2371]], "relaxed_in": "r²SCAN+rVV10", "starting_structure": "a calculated one from the Open Quantum Materials Database"}, "ground_state": {"method": "r²SCAN+rVV10", "program": "dft", "energy_above_hull_meV_per_atom": 0, "magnetic_order": "none"}, "notes_on_the_results": {"notes": ["Without the coupling, neither edge is a threefold level that lies clear of the other bands, so no split-off energy is given.", "Spins at the valence edge: the band's two branches lie 4.9 meV apart. The edge is a valley away from the k-points at which time reversal makes them meet, so it has no linear coefficient.", "Spins at the conduction edge: the band's two branches lie within 1 meV of each other. Near the zone-boundary point k = (0, 1, 0.5) they have no splitting that is linear in k, or one with a coefficient under 0.05 eV Å. The fit gives about 0.009, which is too small to be resolved here."]}, "run_times": {"this_property": ["r²SCAN single point, 2 runs (8 atoms): 12 s (60 k-points) and 16 s (6×6×6 k-mesh) on 4 vCPUs.", "r²SCAN single point with band energies, 2 runs (8 atoms, 60 k-points): 14 s (bands at 31 k-points) and 18 s (bands at 106 k-points) on 4 vCPUs.", "r²SCAN+SOC single point with band energies (8 atoms, 60 k-points, with a search for the band edges over many further k-points): 28 s on 16 vCPUs (AMD EPYC).", "Together these used 11 vCPU-minutes."]}}